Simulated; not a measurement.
{"property": "capture of carriers at a defect's level", "host": "α-quartz SiO₂", "formula": "SiO2", "space_group": "P3_221", "defect": "Al on a site of Si next to B on a site of Si", "symbol": "Al_Si–B_Si", "level": "(+1/0)", "series": ["Capture at the levels of Al_Si–B_Si in α-quartz SiO₂", "Capture at the (+1/0) level of Al_Si in α-quartz SiO₂, alone and with a neighbouring defect", "Capture at the (+1/0) level of B_Si in α-quartz SiO₂, alone and with a neighbouring defect"], "method": "Every value is calculated by DFT, and not measured, in our plane-wave PAW DFT code. Each is under its method's name: the screened hybrid HSE06; DD-r²SCAN, which is r²SCAN with a share of 1/ε∞ = 0.417 of unscreened exact exchange; the middle-range hybrid HISS; or plain r²SCAN, whose gap is too narrow. The cell has 144 sites, on r²SCAN's lattice, with one mean-value k-point and smooth cutoffs centred on 510 eV (HSE06 and HISS) and 540 eV (DD-r²SCAN and r²SCAN). Each charge's start came from a search of many sites, shapes and spins in r²SCAN and HSE06, on an earlier build. HSE06 relaxed those starts. To find two states that a downhill path joins, one charge's structure is then given the other charge and relaxed. Each method relaxed both states at those spins, and followed each along the line through the minima, with closed shells kept unpolarised. Lower electronic states were searched for at both minima's structures, and not at the other points. The points take a looser SCF tolerance than the default, which moved a test's energy by under 0.2 meV. Where the carrier leaves its orbital on the defect, the difference of the two curves is extended as a straight line. Levels have Kumagai and Oba's correction (Phys. Rev. B 89, 195205), and count from that method's own band edges. The ions beyond the cell are added, as a second vibration that a point charge displaces, to the relaxation energies, Huang–Rhys factors, light, barriers and cross-sections. Cross-sections follow Alkauskas, Yan and Van de Walle (Phys. Rev. B 90, 075202), on each method's anharmonic curves. All take HSE06's electron–phonon coupling with the bands within 26 meV of the edge, uncorrected for the cell's charge, and a point charge's Sommerfeld factor at HSE06's harmonic mean mass. That analysis is by our own code. There is no spin–orbit coupling, dispersion term, vibrational entropy or narrowing of the gap by vibrations.", "lab_check": {"result": "This kind missed most of the marks that were set before it was compared with measurements. Only its levels passed. The figures are HSE06's, mostly for Si, Ge and GaN, and no gate oxide or silicon nitride was checked.", "levels": "Passed in HSE06 and DD-r²SCAN, and missed in the other two. 55 of 57 were found, and missed by 0.13 eV on average (10% of the gap), and by up to 0.67. DD-r²SCAN's missed by 0.13, HISS's by 0.18 and r²SCAN's by 0.28. Differences within a host missed by 0.14 eV, which is 90% of their mean size, though those over 0.2 eV had the right sign in 93% of pairs. The only three in oxides (Ga₂O₃ and ZnO) were all about 0.4 eV too shallow (34 to 71% of their depth). HSE06's gaps of GaN and AlN are 8% too narrow, and the other hybrids' 5 to 16% too wide. Oxides' gaps may be further off.", "relaxation_energies": "Missed. 20 were too large by 0.17 eV on average (53% of the measured mean), as an offset and not a factor, and the other hybrids' were larger still. In GaN about 0.07 eV of that comes from how the measured ones are defined. Changes within a host were good to 28%, and those over 0.1 eV had the right sign in 96% of pairs. Ten phonon energies were 37% too low, largely as they leave out the ions beyond the cell.", "light": "Missed. All 16 energies were too low, by 0.45 eV on average (17%; DD-r²SCAN's missed by 12% and HISS's by 11%) and by up to 1.3 in ZnO, though changes over 0.2 eV within a host all had the right sign. Ten widths in GaN were within 11% on average, but their order was unreliable.", "cross_sections": "Missed badly. 30 of 44 got a value. The 16 that release under three times their relaxation energy were off by a median factor of 10, and by up to 10⁵. The other 14 were off by a median factor of about 6,000, and by up to 10¹⁰ or more, nearly all too low, as were all 7 at attractive centres.", "barriers": "Missed. The cross-sections' own had a value for only 11, which missed by 0.02 eV on average, or as much as their size. Of the 16 classical barriers on the curves, 8 were under 0.1 eV, and the rest were 0.12 to 2.3 eV. So a high barrier or a small cross-section here doesn't show that the real capture is slow."}, "known_error": "A random sample, of 69 levels of 25 defects, was repeated in HSE06 in a cell about twice as large, at one k-point. In gaps over 2 eV the levels moved by 0.3% of the gap on average, the relaxation energies by 1.5% of their mean and the barriers by 5% of theirs. In narrower gaps those were 1.3%, 7% and 27%, the last mostly in a few cases. Cross-sections typically moved under twofold, but at worst by over 10⁵ (in Ge). By the later, fuller set of those repeats, about one in nine distances between the minima, and one in seven Huang–Rhys factors, moved by 10% or more. Searching 26 crossings in all coordinates changed their barriers by about 20% of their mean, and lowered 5 by over 0.1 eV. In a small cell, VASP's HSE06 repeated 172 sums of the two relaxation energies to 0.3% of their mean in the wider gaps, and to 0.5% in the narrower. In one more it ended in another electronic state, and was 55% higher. A barrier that rests on an extended curve is rough. Searching 61 defects again, with three times the random moves, found a lower state at 7 of their 183 stable charges (4%).", "definitions": "Q is the mass-weighted distance along the straight line from the higher charge's minimum (x = 0) to the lower's (x = 1). A charge's relaxation energy is its energy at the other's structure above its own minimum. Its phonon energy is from the cell's curvature along Q about that minimum, and its Huang–Rhys factor counts the phonons in its relaxation. A barrier on the curves is the least classical energy at which the two states meet, with the carrier at its band's edge. Tunnelling or a crossing off the line can make a real activation energy far lower, and a repulsive centre's field adds to it. Marcus's is (released − λ)²/4λ, for the mean relaxation energy λ, where the two are within twofold. A capture is inverted if it releases more than the final charge's relaxation energy. Light's energies are vertical ones, between the level and that band's edge. They're given where they lie in the gap and both charges keep the carrier on the defect, and don't show that it glows. A width is at half height, for a Gaussian. It takes one vibration along the line for all those in the cell, and so is narrower than they would give wherever soft and stiff ones both take part. A cross-section is for direct capture by many phonons alone, into one final structure, and is the coefficient over √(3kT/m), with the density-of-states mass. It leaves out capture through excited or hydrogen-like states, other vibrations, Auger capture and light, so a real one can be far larger. The carrier is taken to be in its band, though many oxides trap holes by themselves. A host's atom between the sites, with an empty site beside it, has sometimes just swung aside by about 1 Å, with its bonds whole. A small v is a vacancy.", "notes_with_values_in_HSE06_unless_they_name_another_method": ["Some of these results are doubtful; see the notes after them."], "band_gap_eV": {"HSE06": 7.82, "DD-r²SCAN": 10.58, "HISS": 8.97, "r²SCAN": 6.61}, "level_above_valence_band_eV": {"HSE06": 0.9, "DD-r²SCAN": 2.49, "HISS": 1.45, "r²SCAN": 0.13}, "distance_between_the_minima_u½Å": {"HSE06": 3.3, "DD-r²SCAN": 3.97, "HISS": 3.68, "r²SCAN": 2.97}, "longest_move_of_an_atom_Å": {"HSE06": 0.35, "DD-r²SCAN": 0.41, "HISS": 0.36, "r²SCAN": 0.33}, "part_of_each_relaxation_energy_from_ions_beyond_the_cell_eV": 0.33, "states": [{"charge": 1, "net_spin_μB": 1, "structure_in_HSE06": "One Al lies between the sites, with 4 O at 1.68 to 2.04 Å. One B lies 0.70 Å from a 4-fold site of Si, with 3 O at 1.30 to 1.51 Å. One O lies 0.92 Å from a 2-fold site of O, with 1 O at 1.30 Å and 1 B at 1.51 Å. A 4-fold site of Si is empty, 1.26 Å from the Al, 3.32 Å from the B and 3.85 Å from the O. A 2-fold site of O is empty, 2.87 Å from the Al, 2.07 Å from the B and 2.25 Å from the O. The two empty sites are 1.62 Å apart.", "relaxation_is_a_rough_one_from_an_extended_curve_in": "HSE06 and r²SCAN", "relaxation_energy_eV": {"HSE06": 1.35, "DD-r²SCAN": 1.8, "HISS": 1.67, "r²SCAN": 0.82}, "phonon_energy_meV": {"HSE06": 32, "DD-r²SCAN": 30, "HISS": 31, "r²SCAN": 22}, "Huang_Rhys_factor": {"HSE06": 35.0, "DD-r²SCAN": 52.0, "HISS": 46.0, "r²SCAN": 24.0}}, {"charge": 0, "net_spin_μB": 0, "structure_in_HSE06": "One Al lies between the sites, with 4 O at 1.68 to 2.04 Å. One B lies 0.60 Å from a 4-fold site of Si, with 3 O at 1.34 to 1.38 Å. One O lies 0.99 Å from a 2-fold site of O, with 1 B at 1.38 Å and 1 O at 1.42 Å. A 4-fold site of Si is empty, 1.27 Å from the Al, 3.37 Å from the B and 3.65 Å from the O. A 2-fold site of O is empty, 2.88 Å from the Al, 2.05 Å from the B and 2.05 Å from the O. The two empty sites are 1.62 Å apart.", "relaxation_energy_eV": {"HSE06": 1.82, "DD-r²SCAN": 1.98, "HISS": 1.95, "r²SCAN": 1.48}, "phonon_energy_meV": {"HSE06": 34, "DD-r²SCAN": 29, "HISS": 31, "r²SCAN": 33}, "Huang_Rhys_factor": {"HSE06": 47.0, "DD-r²SCAN": 60.0, "HISS": 55.0, "r²SCAN": 38.0}}], "electron_capture": {"reaction": "Al_Si–B_Si(+1) + e⁻ → Al_Si–B_Si(0)", "centre": "attractive", "energy_released_eV": {"HSE06": 6.92, "DD-r²SCAN": 8.09, "HISS": 7.53, "r²SCAN": 6.48}, "barrier_on_the_curves_eV": {"HSE06": "over 2.5", "DD-r²SCAN": "over 2.5", "HISS": "over 2.5", "r²SCAN": "over 2.5"}, "Marcus's_barrier_eV": {"HSE06": "over 2.5", "DD-r²SCAN": "over 2.5", "HISS": "over 2.5", "r²SCAN": "over 2.5"}, "emitted_light_eV": {"HSE06": 5.09, "DD-r²SCAN": 6.11, "HISS": 5.58, "r²SCAN": 5.0}, "its_width_at_0_K_eV": {"HSE06": 0.73, "DD-r²SCAN": 0.71, "HISS": 0.72, "r²SCAN": 0.73}, "absorbed_light_that_frees_the_carrier_eV": {"DD-r²SCAN": 9.89}, "doubts_on_the_cross_section": "In HSE06 the capture releases over three times its relaxation energy, where one vibration gives far too little, and other routes usually take over. An attractive centre often captures much faster through its hydrogen-like states.", "direct_multiphonon_cross_section_at_300_K_cm²": {"HSE06": "under 1e-24", "DD-r²SCAN": "under 1e-24", "HISS": "under 1e-24", "r²SCAN": "under 1e-24"}, "in_HSE06": {"coupling_eV_per_u½Å": 0.015, "coupling_taken_at": "Al_Si–B_Si(+1)", "Sommerfeld_factor_at_300_K": 25.0}}, "hole_capture": {"reaction": "Al_Si–B_Si(0) + h⁺ → Al_Si–B_Si(+1)", "centre": "neutral", "energy_released_eV": {"HSE06": 0.9, "DD-r²SCAN": 2.49, "HISS": 1.45, "r²SCAN": 0.13}, "barrier_rests_on_an_extended_curve_in": "HSE06, DD-r²SCAN, HISS and r²SCAN", "barrier_on_the_curves_eV": {"HSE06": 0.05, "DD-r²SCAN": 0.08, "HISS": 0.01}, "Marcus's_barrier_eV": {"HSE06": 0.07, "DD-r²SCAN": 0.05, "HISS": 0.02, "r²SCAN": 0.23}, "emitted_light_eV": {"DD-r²SCAN": 0.69}, "absorbed_light_that_frees_the_carrier_eV": {"HSE06": 2.73, "DD-r²SCAN": 4.47, "HISS": 3.4, "r²SCAN": 1.61}, "no_cross_section": "No usable electron–phonon coupling was obtained."}, "agreement_between_methods": {"the_level_lies": {"in the gap's lower half": "HSE06, DD-r²SCAN, HISS and r²SCAN"}, "the_lower_barrier_on_the_curves_is": {"the hole's": "HSE06, DD-r²SCAN, HISS and r²SCAN"}, "the_electron's_capture_is": {"inverted": "HSE06, DD-r²SCAN, HISS and r²SCAN"}, "the_hole's_capture_is": {"not inverted": "HSE06, HISS and r²SCAN", "inverted": "DD-r²SCAN"}, "range_of_λ_among_the_hybrids_as_percent_of_its_mean": 17}, "atoms_in_HSE06": {"orbital_that_takes_the_carrier": "By Löwdin's projections at x = 0.5 and one k-point, which can make like atoms differ, it has 42% on O2 (mostly p), 37% on O1 (mostly p) and 7% on O3 (mostly p), and 2% on the half of the atoms that is furthest from the defect.", "bonds_and_near_distances_that_change_most_Å_from_+1_to_0": ["Si1–O2 1.793 → 1.653", "O2–O1 1.295 → 1.424", "B1–O1 1.506 → 1.381", "O3–B1 1.300 → 1.337", "Si2–O4 1.642 → 1.607", "O4–B1 1.309 → 1.342"], "columns": "atom | place at x = 0, in Å from the defect's middle | move to x = 1, in Å | moments at x = 0 and 1, in μB | Bader charges likewise", "nearest_atoms": ["Al1 | 1.95 0.54 -1.79 | 0.00 0.01 0.00 | 0.00 0.00 | 2.58 2.58", "B1 | -1.66 0.48 0.84 | 0.00 -0.13 0.12 | 0.01 0.00 | 2.43 2.43", "O1 | -1.51 -0.74 1.72 | 0.23 -0.05 -0.06 | 0.42 0.00 | -0.45 -0.83", "O2 | -2.31 -1.70 1.37 | 0.25 -0.22 -0.10 | 0.47 0.00 | -0.43 -0.83", "O3 | -1.14 1.47 1.50 | -0.10 0.00 0.05 | 0.04 0.00 | -1.61 -1.64", "O4 | -2.31 0.37 -0.29 | -0.04 -0.03 0.10 | 0.00 0.00 | -1.64 -1.65", "O5 | 2.85 0.56 -0.36 | 0.00 0.00 0.00 | 0.00 0.00 | -1.68 -1.68", "O6 | 0.74 1.72 -1.83 | 0.02 0.03 -0.02 | 0.00 0.00 | -1.68 -1.68", "O7 | 1.35 -0.98 -2.27 | -0.01 0.02 -0.02 | 0.00 0.00 | -1.67 -1.67", "O8 | 3.41 0.86 -3.19 | 0.00 0.00 0.01 | 0.00 0.00 | -1.70 -1.70", "Si1 | -3.08 -2.37 2.84 | 0.19 0.09 -0.19 | 0.02 0.00 | 3.32 3.33", "Si2 | -3.77 0.12 -0.98 | 0.02 -0.03 0.06 | 0.00 0.00 | 3.35 3.35"]}, "curves_in_HSE06": {"columns": "x | Q in u½Å | the cell's energy in eV above its own minimum, of Al_Si–B_Si(+1) | of Al_Si–B_Si(0). Brackets mark a point that the curve leaves out, as one charge's electrons are changing their state there or before it, and a dash one that wasn't obtained.", "points": ["-1.38 | -4.56 | 2.601 | 8.153", "-1.02 | -3.36 | 1.402 | 5.939", "-0.67 | -2.21 | 0.604 | 4.119", "-0.33 | -1.10 | 0.148 | 2.648", "0.00 | 0.00 | 0.000 | 1.493", "0.25 | 0.82 | 0.080 | 0.840", "0.50 | 1.65 | 0.306 | 0.372", "0.75 | 2.47 | 0.618 | 0.092", "1.00 | 3.30 | (0.895) | 0.000", "1.31 | 4.31 | (1.187) | 0.136", "1.65 | 5.43 | (1.630) | 0.590", "2.01 | 6.61 | – | 1.385", "2.40 | 7.91 | – | 2.582"]}, "host_crystal": {"primitive_cell_Å": ["4.9192 0.0000 0.0000", "-2.4596 4.2602 0.0000", "0.0000 0.0000 5.4160"], "supercell_matrix": [[-2, 1, 0], [-2, -3, 0], [2, 1, 2]], "nearest_image_Å": 13, "means_over_directions_in_r²SCAN": {"optical_permittivity": 2.4, "static_permittivity": 4.5, "mean_longitudinal_optical_phonon_meV": 124}, "masses_of_one_band_and_valley_in_HSE06": {"electron": {"density_of_states": 0.49, "harmonic_mean": 0.49}, "hole": {"density_of_states": 4.2, "harmonic_mean": 3.0}}}, "notes_on_the_results": {"notes_with_values_in_HSE06_unless_they_name_another_method": ["In Al_Si–B_Si(+1), Al has left its site.", "The search for starts, in HSE06 or r²SCAN, met a state well under its own lowest Al_Si–B_Si(+1), at this charge or another, in which the host had rearranged further or another defect had formed. That state wasn't taken as a start.", "In Al_Si–B_Si(0), Al has left its site.", "In HISS the carrier changes its orbital on the defect between the minima. The curves keep to one orbital, so barriers beyond that change are less sure.", "A level that involves a strongly relaxed state can depend on the cell. "]}, "run_times": ["HSE06 relaxation and search for lower electronic states in our DFT code, 3 runs (144 atoms): 17 to 29 s each on one H100.", "HSE06 in our DFT code: both charges' relaxations, the points of both curves, and the searches for lower electronic states (144 atoms): 125 s on one H100.", "HSE06 relaxation of the perfect supercell, and band edges in the primitive cell, in our DFT code (144 atoms): 15 s on one H200.", "HSE06 electron–phonon couplings with the band edges in our DFT code (144 atoms): 97 s on one H100.", "DD-r²SCAN in our DFT code: both charges' relaxations, the points of both curves, and the searches for lower electronic states (144 atoms): 224 s on one H100.", "DD-r²SCAN relaxation of the perfect supercell, and band edges in the primitive cell, in our DFT code (144 atoms): 14 s on one H200.", "HISS in our DFT code: both charges' relaxations, the points of both curves, and the searches for lower electronic states (144 atoms): 185 s on one H100.", "HISS relaxation of the perfect supercell, and band edges in the primitive cell, in our DFT code (144 atoms): 24 s on one H200.", "r²SCAN in our DFT code: both charges' relaxations, the points of both curves, and the searches for lower electronic states (144 atoms): 547 s on 32 vCPUs (Intel Xeon 6975P-C).", "r²SCAN relaxation of the perfect supercell, and band edges in the primitive cell, in our DFT code (144 atoms): 10 s on 32 vCPUs (AMD EPYC)."]}